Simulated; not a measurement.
{"formula": "MgReF6", "space_group": "R-3", "property": "effective masses", "method": {"name": "r²SCAN without spin–orbit coupling or phonons, as the bare bands' conductivity masses, averaged over each edge's carriers at 300 K", "program": "The DFT code and BoltzTraP2 26.3.1"}, "notes": ["A carrier's mass is the harmonic mean over directions.", "The distance to the next band is the least at one k-point, among the states within 0.1 eV of the edge.", "A density-of-states mass is that of one band with both spins which would hold as many carriers.", "Spin–orbit coupling on its heavy atoms can change the masses markedly.", "The moments are held in their order, which a real crystal may have lost at 300 K. Another order, even of nearly the same energy, can halve or double a heavy mass.", "Values are capped at 50 mₑ. A heavier mass is only rough, and the interpolation's noise can make it far too light.", "Coordinates of k are in the reciprocal axes of the conventional cell.", "The remaining notes are on the crystal's structure and ground state.", "With spin–orbit coupling a gap in r²SCAN is usually too narrow, so it needn't be nearer the real one than the gap without.", "The magnetic orders were compared without spin–orbit coupling, which is strong on Re, and can change which is lowest.", "r²SCAN can choose the wrong magnetic order, or give one to a crystal that really has none."], "caution": "Some of these results are doubtful; see the notes after them.", "values": {"electron_mass_mₑ": 42, "electron_masses_by_direction_mₑ": {"in the ab plane": 34, "along c": "over 50"}, "electron_density_of_states_mass_mₑ": 34, "effective_density_of_conduction_states_at_300_K_per_cm3": 5e+21, "conduction_bottom_at": "zone-boundary point k = (0, 0.5, 1)", "distance_to_the_next_conduction_band_of_its_spin_eV": 0.0, "distance_to_the_conduction_bottom_of_the_other_spin_eV": 1.62, "hole_mass_mₑ": 12, "hole_masses_by_direction_mₑ": {"in the ab plane": 16, "along c": 8.6}, "hole_density_of_states_mass_mₑ": 12, "effective_density_of_valence_states_at_300_K_per_cm3": 1.1e+21, "valence_top_at": "zone-boundary point k = (0, 0.5, 1)", "distance_to_the_next_valence_band_of_its_spin_eV": 0.0, "distance_to_the_valence_top_of_the_other_spin_eV": "over 3"}, "structure": {"cell": {"a": 5.15, "c": 13.721}, "sites": [["Mg", "3a", 0, 0, 0], ["Re", "3b", 0, 0, 0.5], ["F", "18f", 0.0021, 0.3847, 0.2496]], "relaxed_in": "r²SCAN", "starting_structure": "a calculated one, made by putting other elements into a structure from the Materials Project or the Crystallography Open Database and relaxing it with the learned potential PET-OMat"}, "ground_state": {"method": "r²SCAN", "program": "dft", "energy_above_hull_meV_per_atom": 0, "magnetic_order": "ferromagnetic", "kind_of_order_is_decided_in_this_method": false}, "notes_on_the_results": {"notes": ["Electrons, whose edge lies at the zone-boundary point k = (0, 0.5, 1): 34.3 mₑ in the ab plane and 77 along c, with a harmonic mean of 42.1. Their density-of-states mass, that of one band with both spins which would hold as many carriers as all their valleys do, is 34.1 mₑ. At the edge's own wavevector, the next band of its spin lies 0.05 eV higher. Among the states within 0.1 eV of the edge, that vertical distance falls to zero. The other spin's edge lies about 1.62 eV higher.", "Holes, whose edge lies at the zone-boundary point k = (0, 0.5, 1): 15.7 mₑ in the ab plane and 8.58 along c, with a harmonic mean of 12.3. Their density-of-states mass, that of one band with both spins which would hold as many carriers as all their valleys do, is 12.1 mₑ. At the edge's own wavevector, the next band of its spin lies 0.17 eV lower. Among the states within 0.1 eV of the edge, that vertical distance falls to zero. The other spin's edge lies about 3.87 eV lower.", "The remaining notes are on the crystal's structure and ground state.", "The magnetic order is undecided, since the lowest states are too close to rank with confidence.", "The gap depends on the order: in r²SCAN and on the same k-points, another state, with opposed spins and no net moment, has a gap that is 0.08 eV wider.", "Without a U, the gap in r²SCAN of a compound with moments on an open d shell can be several times too narrow."], "on_the_method": {"known_error": "We have no test on magnets or on bands as narrow as its electrons' and holes', whose masses depend strongly on the functional, and whose real carriers often hop as small polarons."}}, "run_times": {"this_property": ["r²SCAN single point with band energies, 4 runs (8 atoms, 392 k-points, spin-polarised): from 7 s (bands at 90 k-points) to 18 s (bands at 320 k-points) on 16 vCPUs, summing to 41 s.", "BoltzTraP2, band interpolation and Boltzmann transport (8 atoms, 6 bands, 311 irreducible k-points): 7 s on 4 vCPUs (AMD EPYC).", "Together these used 11 vCPU-minutes."]}}